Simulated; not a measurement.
{"formula": "MgHg2Se3", "space_group": "Imm2", "property": "point defect", "of": {"defect": "Hg on Mg's site"}, "method": {"name": "r²SCAN+rVV10 supercell at one k-point, searched from several starting structures in PBEsol, corrected for its size, and set against HSE06's band edges", "program": "VASP 6.6.1, with our DFT code for the band edges and the permittivity, and pydefect 0.10.1 for the correction"}, "notes": ["An electron that might trap itself beside it wasn't sought. Only the nearest neighbours are listed, so longer bonds may be left out."], "caution": "Some of these results are doubtful; see the notes after them.", "structure": {"cell": {"a": 4.314, "b": 12.865, "c": 6.041}, "sites": [["Mg", "2a", 0, 0, 0], ["Hg", "4d", 0, 0.3343, 0.0058], ["Se", "2b", 0, 0.5, 0.2712], ["Se", "4d", 0, 0.1619, 0.2479]], "relaxed_in": "r²SCAN+rVV10", "starting_structure": "a calculated one from the Alexandria database"}, "values": {"host_band_gap_eV": 0.97, "stable_charges": [0], "transition_levels": [], "formation_energy_with_fermi_level_at_valence_band_top_eV": {"0": 0.0}, "formation_energy_with_fermi_level_in_mid_gap_eV": 0.0, "growth_for_these_energies": {"favours_the_defect": "most", "chemical_potentials_from_elements_at_0_K_eV": {"Hg": 0.0, "Mg": -2.44}, "in_equilibrium_with": ["the phases into which the crystal would decompose, in its place", "solid HgSe from the Materials Project", "solid MgSe from the Materials Project"]}}, "ground_state": {"method": "r²SCAN+rVV10", "program": "our DFT code", "energy_above_hull_meV_per_atom": 36, "magnetic_order": "none"}, "notes_on_the_results": {"notes": ["Charges from +2 to −2 were calculated, in a supercell of 48 atoms whose images lie 10.5 Å apart. There, at one mean-value k-point, away from Γ, VASP relaxed 17 defect structures with PBEsol, and then, with r²SCAN+rVV10, the best at each charge that the defect held. A relaxation stops, often at its first step in the second functional, once it is predicted to gain under 4 meV more in the first or 8 meV in the second, and that gain is counted. One that runs out of steps may have up to 50 meV left. The size correction (after Kumagai and Oba) uses a static permittivity of 14.3 to 16.9 by axis, from our DFT code's perturbation theory with r²SCAN. That functional gives this crystal a direct gap of only 0.53 eV, so the permittivity is a rough one, from a coarse k-mesh that avoids the points of high symmetry.", "Aligned by the mean electrostatic potential, HSE06's valence-band top lies 0.26 eV below r²SCAN+rVV10's, and its conduction-band bottom 0.23 eV above r²SCAN+rVV10's, whose gap is 0.48 eV with the supercell's settings. These values leave out spin–orbit coupling, which narrows the ground state's gap by 0.08 eV. Unless it is said below, a deep level stays put while those edges move, so its depth changes by that edge's shift.", "The defect is neutral at every Fermi level, with no level in the gap.", "At a charge of 0, it has 4 Se at 2.67 Å, where Mg had 4 Se at 2.56 Å.", "These energies put the crystal 36 meV per atom above its competing phases of other formulas, so it is taken as level with them, which narrows the chemical potentials' range or fixes them.", "With the Fermi level at the valence-band top, the formation energy is 1.23 eV at a charge of +2. By these runs that charge is never stable, and in a larger cell the defect may not keep it.", "The remaining notes are on the crystal's structure and ground state.", "In r²SCAN+rVV10, a gap as narrow as this crystal's is often half the real one, or less."], "on_the_method": {"known_error": "This sort of defect wasn't checked systematically, but donors' levels deeper than 0.1 eV were 0.4 eV from measured ones on average, and anion vacancies' 0.6 eV; formation energies were 0.5 eV off for Schottky and Frenkel pairs, nearly all in halides, and a like calculation of neutral oxygen vacancies was 0.8 eV off."}}, "run_times": {"this_property": ["Our DFT code, r²SCAN single point, 2 runs (6 atoms): 7 s (72 k-points) and 12 s (240 k-points) on 4 vCPUs (Intel Xeon 6975P-C).", "Our DFT code, r²SCAN single point with band energies, 2 runs (6 atoms, 135 k-points): 13 s (bands at 4 k-points) and 34 s (bands at 136 k-points) on 4 vCPUs.", "Our DFT code, HSE06 single point (6 atoms, 135 k-points): 59 s on 16 vCPUs (AMD EPYC).", "Our DFT code, r²SCAN single point with band energies (6 atoms, 135 k-points, bands at 4 k-points): 7 s on 4 vCPUs (AMD EPYC).", "Our DFT code, r²SCAN DFPT permittivity and Born charges with their ground state (6 atoms, 48 k-points): 3.3 min on 4 vCPUs (Intel Xeon 6975P-C).", "Our DFT code, r²SCAN DFPT Γ-point phonons with their ground state (6 atoms, 48 k-points): 7.2 min on 4 vCPUs (AMD EPYC).", "pydefect, finite-size charge corrections, 14 runs: 2 to 3 s each on 4 vCPUs (AMD EPYC), summing to 36 s.", "Its runs, timed or not, include those on the perfect crystal, and any on an element, but not those behind its hull of competing phases."]}}